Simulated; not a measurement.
{"formula": "KNa2TlF6", "space_group": "R3", "property": "orbital make-up of the electronic states", "method": {"name": "r²SCAN, with Löwdin's projections of the states", "program": "our DFT code", "known_error": "In our tests on 61 crystals, our DFT code and VASP agreed within 0.05 eV on a centre and 1 point on a share nine times in ten, but another choice of orbitals often changes a share by 10 to 60% of itself, and typically moves a centre by 0.1 eV, or by 0.3 for an early metal's d and 0.7 for a metal's p."}, "notes": ["Our DFT code projects the states on free atoms' orbitals, made orthogonal by Löwdin's method, and our own script averages over energy, so counts and shares are approximate.", "A shell's centre is the mean energy of the middle 80% of its filled states, over all its element's atoms, and its marks are the means around their 10% and 90% points. Its count includes its share of the bonds, so a formally empty shell has one too.", "What a shell has below the lowest energy that is counted, as in the 2s bands of N, O and F, is left out, so its count can be short.", "Energies are from the valence-band top, and states are counted down to −12 eV, or −17 for K 3p and Tl 6s. A shell may have gaps between its marks, so its centre is a mean and needn't be a level. Weight in a distant band can pull a mark far out, and the centre too.", "The shares of the highest filled and the lowest empty state are means over any states that are degenerate with them. Those within 0.3 eV can differ, since a flatter band nearby can outweigh that state.", "The rest of the states lies in shells that aren't named, such as most elements' outer s, or in no orbital, as between the atoms. At the lowest empty state it is so large that the named shells are a poor description. Most metals' empty p shells aren't projected on, so their neighbours' counts and shares take in part of that weight.", "These states are calculated without spin–orbit coupling, which would split Tl 6p.", "The remaining notes are on the crystal's structure and ground state.", "The gap of a halide in r²SCAN is typically 25 to 35% too narrow, by our tests."], "structure": {"cell": {"a": 5.904, "c": 15.696}, "sites": [["K", "3a", 0, 0, 0], ["Na", "3a", 0, 0, 0.2131], ["Na", "3a", 0, 0, 0.7228], ["Tl", "3a", 0, 0, 0.5187], ["F", "9b", 0.0121, 0.3319, 0.123], ["F", "9b", 0.0894, 0.7214, 0.2792]], "relaxed_in": "r²SCAN", "starting_structure": "a calculated one from the Alexandria database"}, "values": {"filled_shells": {"K 3p": {"electrons_per_atom": 6.0, "centre_eV": -9.22, "lower_mark_eV": -9.3, "upper_mark_eV": -9.1}, "Tl 6s": {"electrons_per_atom": 0.7, "centre_eV": -4.07, "lower_mark_eV": -4.1, "upper_mark_eV": -4.0}, "Tl 6p": {"electrons_per_atom": 0.5, "centre_eV": -1.95, "lower_mark_eV": -2.1, "upper_mark_eV": -1.5}, "F 2p": {"electrons_per_atom": 5.7, "centre_eV": -0.96, "lower_mark_eV": -2.4, "upper_mark_eV": -0.2}}, "shares_within_0.3_eV_of_the_valence_band_top_percent": {"F 2p": 93, "the rest": 7}, "shares_within_0.3_eV_of_the_conduction_band_bottom_percent": {"Tl 6s": 38, "F 2p": 26, "Tl 6p": 2, "the rest": 34}, "shares_of_the_highest_filled_state_percent": {"F 2p": 92, "the rest": 8}, "shares_of_the_lowest_empty_state_percent": {"Tl 6s": 35, "F 2p": 24, "Tl 6p": 2, "the rest": 40}}, "ground_state": {"method": "r²SCAN", "program": "our DFT code", "energy_above_hull_meV_per_atom": 24, "magnetic_order": "none"}, "notes_on_the_results": {"notes": ["The highest energy at which K 3p holds most of the states is −9.14 eV, and the next band begins 0.95 eV above that."]}, "run_times": {"this_property": ["Our DFT code, r²SCAN single point with density of states (10 atoms, 5×5×5 k-mesh, 12×12×12 k-mesh for the density of states): 32 s on 16 vCPUs (Intel Xeon)."]}}